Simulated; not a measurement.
{"formula": "Eu2PBr", "space_group": "R-3m", "property": "Bader charges", "method": {"name": "r²SCAN+rVV10, with Bader's analysis of the density", "program": "our DFT code", "known_error": "In our tests on over 100 crystals, our DFT code's and VASP's mean charges of an element differed by 0.01 e in the median, and by about 0.3 e at most, in perchlorates, where our DFT code's match a calculation with all the electrons."}, "notes": ["A Bader charge is not an oxidation state: in a salt it's usually smaller, and in an alloy it also counts how the atoms share the space.", "Our own script averages the atoms' charges, and gives any maximum of the density on a bond between two like atoms of a non-metal or metalloid to those atoms.", "Electrons between the atoms, as in an electride, count as an atom's unless the density has a maximum there.", "The remaining notes are on the crystal's structure and ground state.", "r²SCAN can make the volume of a compound of divalent Eu 5% too small."], "caution": "The crystal's structure or ground state is in some doubt; see the notes after the results.", "structure": {"cell": {"a": 4.286, "c": 21.364}, "sites": [["Eu", "6c", 0, 0, 0.2614], ["P", "3a", 0, 0, 0], ["Br", "3b", 0, 0, 0.5]], "relaxed_in": "r²SCAN+rVV10", "starting_structure": "a measured one from the Crystallography Open Database"}, "values": {"mean_charges_e": {"Eu": 1.39, "P": -1.9, "Br": -0.87}, "mean_basin_volumes_Å3": {"Eu": 21.3, "P": 35.0, "Br": 35.7}}, "ground_state": {"method": "r²SCAN+rVV10", "program": "our DFT code", "energy_above_hull_meV_per_atom": 0, "magnetic_order": "ferromagnetic"}, "notes_on_the_results": {"notes": ["The remaining notes are on the crystal's structure and ground state.", "Its volume ends 7% smaller than in the measured structure from which it began, which is beyond the usual error.", "r²SCAN puts europium's filled 4f states too high, which often closes a gap, and then makes its magnetic order unreliable. In that functional the crystal's electrons nearly fill whole bands, so the real one may well be a semiconductor.", "r²SCAN+rVV10 can choose the wrong magnetic order in a metal."]}, "run_times": {"this_property": ["Our DFT code, r²SCAN+rVV10 single point with Bader charges (4 atoms, 2,048 k-points, spin-polarised): 29 s on 16 vCPUs (AMD EPYC)."]}}